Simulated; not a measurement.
{"formula": "Rh2Pt5", "space_group": "C2/m", "property": "electric field gradients and quadrupole couplings", "method": {"name": "r²SCAN", "program": "dft", "known_error": "These runs use the DFT code's usual PAW data, as the ground state did."}, "notes": ["The gradients are for atoms at rest. Vzz is the tensor's principal value of largest size. A site's number counts its element's sites in the structure's order.", "Spin–orbit coupling is left out, which can move the gradients at and beside Pt. In our tests it moved some heavy elements' by next to nothing, and Bi's in Bi₂Se₃ by over half.", "The gradients are those of the magnetic state, whose order, uneven filling of the orbitals or slight distortion can give a site a gradient or an asymmetry that the structure's symmetry forbids. Where it makes a site's atoms differ, the largest is given.", "The remaining notes are on the crystal's structure and ground state.", "The magnetic orders were compared without spin–orbit coupling, which is strong on Rh, and can change which is lowest.", "r²SCAN can give a metal moments that are too large, or that the real one lacks, and can choose the wrong order."], "caution": "Some of these results are doubtful; see the notes after them.", "structure": {"cell": {"a": 8.759, "b": 3.899, "c": 6.193, "beta": 98.03}, "sites": [["Rh", "4i", 0.2835, 0, 0.8582], ["Pt", "2a", 0, 0, 0], ["Pt", "4i", 0.1439, 0, 0.4304], ["Pt", "4i", 0.4287, 0, 0.2787]], "relaxed_in": "r²SCAN", "starting_structure": "a calculated one from the Alexandria database"}, "values": {"sites": {"Rh": {"Vzz_1e21_V_per_m2": -0.47, "asymmetry": 0.7}, "Pt1": {"Vzz_1e21_V_per_m2": -1.28, "asymmetry": 0.46, "Vzz_axis": "towards a neighbouring Pt"}, "Pt2": {"Vzz_1e21_V_per_m2": 1.14, "asymmetry": 0.84, "Vzz_axis": "along its bonds to Pt and Rh"}, "Pt3": {"Vzz_1e21_V_per_m2": -0.4, "asymmetry": 0.57, "Vzz_axis": "at 50° to its shortest bond (to Pt)"}}}, "ground_state": {"method": "r²SCAN", "program": "dft", "energy_above_hull_meV_per_atom": 4, "magnetic_order": "ferromagnetic"}, "notes_on_the_results": {"notes": ["At Pt3, a coarser mesh of k-points changes the gradient by 9%.", "By Löwdin's projections in the DFT code, Pt1's d orbitals hold 8.89 electrons, and dxy + dx²−y² − (dxz + dyz)/2 − dz² is −0.02, with z along the axis of Vzz; Pt2's d orbitals hold 8.93 electrons, and dxy + dx²−y² − (dxz + dyz)/2 − dz² is +0.01, with z along the axis of Vzz; Pt3's d orbitals hold 8.90 electrons, and dxy + dx²−y² − (dxz + dyz)/2 − dz² is 0.00, with z along the axis of Vzz. These counts move charge from anions to cations, so they compare only between sites with like neighbours, and to about 0.03 electron. A positive imbalance makes Vzz more positive, but uneven p orbitals, which aren't counted, often outweigh it.", "The gradient at Pt1, Pt2 and Pt3 is what is left of large parts that cancel.", "At Rh, a coarser mesh of k-points may change the gradient by up to a quarter, or by 0.04 × 10²¹ V/m² where it is small.", "We haven't compared a gradient at Pt1, Pt2 and Pt3 with measurement, so the known error doesn't cover it.", "Where the asymmetry is near 1, Vzz's sign and axis say little."]}, "run_times": {"this_property": ["r²SCAN single point with electric field gradients (7 atoms, 4,032 k-points, spin-polarised): 1.7 min on 16 vCPUs (Intel Xeon).", "r²SCAN single point with electric field gradients on a coarser k-mesh as a check (7 atoms, 1,944 k-points, spin-polarised): 1.9 min on 16 vCPUs (Intel Xeon).", "r²SCAN single point (7 atoms, 864 k-points, spin-polarised): 53 s on 16 vCPUs (Intel Xeon).", "Together these used 72 vCPU-minutes."]}}